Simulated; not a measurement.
{"formula": "CaPtO3", "space_group": "Cmcm", "property": "effective masses", "method": {"name": "r²SCAN without spin–orbit coupling or phonons, as the bare bands' conductivity masses, averaged over each edge's carriers at 300 K", "program": "The DFT code and BoltzTraP2 26.3.1", "known_error": "We have no test on the edges of a gap that may lie between d levels, whose masses depend strongly on the functional."}, "notes": ["A carrier's mass is the harmonic mean over directions.", "The distance to the next band is the least at one k-point, among the states within 0.1 eV of the edge.", "Spin–orbit coupling on its heavy atoms can change the masses markedly.", "Coordinates of k are in the reciprocal axes of the conventional cell.", "The remaining notes are on the crystal's structure and ground state.", "The measured crystal that matches it was made under high pressure, and may be only metastable at normal pressure.", "In our tests on compounds of Rh, Ir, Pd, Pt or Au with oxygen or a halogen, the gap in r²SCAN was typically 30 to 50% narrower than HSE06's, which may itself be too wide."], "caution": "Some of these results are doubtful; see the notes after them.", "values": {"electron_mass_mₑ": 1.3, "electron_masses_by_direction_mₑ": {"along a": 0.77, "along b": 1.1, "along c": 6.9}, "electron_density_of_states_mass_mₑ": 3.9, "effective_density_of_conduction_states_at_300_K_per_cm3": 1.9e+20, "conduction_bottom_at": "near k = (0.34, 1, 0.3)", "distance_to_the_next_conduction_band_eV": 0.0, "hole_mass_mₑ": 2.5, "hole_masses_by_direction_mₑ": {"along c": 1.0, "along a": 5.9, "along b": 26}, "hole_density_of_states_mass_mₑ": 8.1, "effective_density_of_valence_states_at_300_K_per_cm3": 5.8e+20, "valence_top_at": "near k = (0.45, 1, 0)", "distance_to_the_next_valence_band_eV": 0.16}, "structure": {"cell": {"a": 3.142, "b": 9.89, "c": 7.35}, "sites": [["Ca", "4c", 0, 0.2496, 0.25], ["Pt", "4a", 0, 0, 0], ["O", "4c", 0, 0.9169, 0.25], ["O", "8f", 0, 0.372, 0.5472]], "relaxed_in": "r²SCAN", "starting_structure": "a measured one from the Crystallography Open Database"}, "ground_state": {"method": "r²SCAN", "program": "dft", "energy_above_hull_meV_per_atom": 0, "magnetic_order": "none"}, "notes_on_the_results": {"notes": ["HSE06 puts the valence top near k = (0, 0.5, 0), so the holes' masses may differ from these.", "The gap of these bands, 1.66 eV, is well under HSE06's with spin–orbit coupling, 3.14, so their edges may be other states than the real ones, or have other shapes."]}, "run_times": {"this_property": ["r²SCAN single point with band energies, 2 runs (10 atoms, 96 k-points): 7 s (bands at 2 k-points) and 16 s (bands at 88 k-points) on 4 vCPUs (Intel Xeon).", "r²SCAN single point with band energies, 4 runs (10 atoms, 96 k-points): from 4 s (bands at 285 k-points) to 13 s (bands at 320 k-points) on 16 vCPUs (AMD EPYC), summing to 31 s.", "BoltzTraP2, band interpolation and Boltzmann transport (10 atoms, 6 bands, 590 irreducible k-points): 8 s on 4 vCPUs (AMD EPYC).", "Together these used 10 vCPU-minutes."]}}